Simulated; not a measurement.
{"formula": "InIrSe3", "space_group": "C2/m", "property": "effective masses", "method": {"name": "r²SCAN+rVV10 without spin–orbit coupling or phonons, as the bare bands' conductivity masses, averaged over each edge's carriers at 300 K", "program": "The DFT code and BoltzTraP2 26.3.1"}, "notes": ["A carrier's mass is the harmonic mean over directions.", "The distance to the next band is the least at one k-point, among the states within 0.1 eV of the edge.", "Coordinates of k are in the reciprocal axes of the conventional cell."], "caution": "Some of these results are doubtful; see the notes after them.", "structure": {"cell": {"a": 6.665, "b": 11.202, "c": 6.831, "beta": 110.91}, "sites": [["In", "2a", 0, 0, 0], ["In", "2d", 0, 0.5, 0.5], ["Ir", "4g", 0, 0.3363, 0], ["Se", "4i", 0.2924, 0, 0.7803], ["Se", "8j", 0.2378, 0.3239, 0.7879]], "relaxed_in": "r²SCAN+rVV10", "starting_structure": "a calculated one from the Alexandria database"}, "values": {"electron_mass_mₑ": 0.76, "electron_masses_by_direction_mₑ": {"at 8° from the normal to the bc plane": 0.53, "along b": 0.7, "at 8° from c": 1.6}, "electron_density_of_states_mass_mₑ": 1.4, "effective_density_of_conduction_states_at_300_K_per_cm3": 4.1e+19, "conduction_bottom_at": "near k = (0.56, 0, −0.37)", "distance_to_the_next_conduction_band_eV": 0.81, "hole_mass_mₑ": 0.68, "hole_masses_by_direction_mₑ": {"along b": 0.52, "at 15° from [101]": 0.54, "at 13° from [10−1]": 1.5}, "hole_density_of_states_mass_mₑ": 1.1, "effective_density_of_valence_states_at_300_K_per_cm3": 3.1e+19, "valence_top_at": "near k = (0.35, 1, −0.4)", "distance_to_the_next_valence_band_eV": 0.51}, "ground_state": {"method": "r²SCAN+rVV10", "program": "dft", "energy_above_hull_meV_per_atom": 58, "magnetic_order": "none"}, "notes_on_the_results": {"notes": ["The gap of these bands, 0.35 eV, is well under HSE06's with spin–orbit coupling, 0.73, so their edges may be other states than the real ones, or have other shapes.", "The remaining notes are on the crystal's structure and ground state.", "In r²SCAN+rVV10, a gap as narrow as this crystal's is often half the real one, or less."], "on_the_method": {"known_error": "These bands' gap is far from HSE06's, which our tests don't cover, and a light band's mass can then be off by a factor of two or more."}}, "run_times": {"this_property": ["r²SCAN+rVV10 single point with band energies, 5 runs (10 atoms, 100 k-points): from 8 s (bands at 77 k-points) to 27 s (bands at 320 k-points) on 16 vCPUs (AMD EPYC), summing to 84 s.", "r²SCAN+rVV10 single point with band energies (10 atoms, 100 k-points, bands at 2 k-points): 11 s on 4 vCPUs (AMD EPYC).", "BoltzTraP2, band interpolation and Boltzmann transport (10 atoms, 3 bands, 584 irreducible k-points): 7 s on 4 vCPUs (AMD EPYC).", "Together these used 24 vCPU-minutes."]}}